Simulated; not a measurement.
{"formula": "BaZr(AsO4)2", "space_group": "P-3", "property": "spin–orbit splittings at the band edges", "method": {"name": "r²SCAN with spin–orbit coupling", "program": "dft", "known_error": "In our tests on 11 semiconductors with no atom heavier than tellurium, r²SCAN's split-off energies were typically 5% under the measured ones (in Carrier and Wei, arXiv:cond-mat/0403409), while its gaps are usually too narrow, and its spin splittings have had only one test against measurement (Sakano et al., arXiv:1205.3005)."}, "notes": ["The bands, and so the gap, were made self-consistent with spin–orbit coupling, with no atom moved.", "The crystal has an inversion, which with time reversal keeps every level twofold, so no band's spins are split.", "Coordinates of k are in the reciprocal axes of the conventional cell.", "The remaining notes are on the crystal's structure and ground state.", "The gap in r²SCAN is typically 20 to 30% too narrow, by our tests."], "structure": {"cell": {"a": 5.313, "c": 7.695}, "sites": [["Ba", "1a", 0, 0, 0], ["Zr", "1b", 0, 0, 0.5], ["As", "2d", "1/3", "2/3", 0.2557], ["O", "2d", "1/3", "2/3", 0.0407], ["O", "6g", 0.0805, 0.3361, 0.3307]], "relaxed_in": "r²SCAN", "starting_structure": "a calculated one from the Alexandria database"}, "values": {"r²SCAN_gap_without_the_coupling_eV": 4.84, "r²SCAN_gap_with_the_coupling_eV": 4.83, "valence_top_at": "near k = (0.33, 0.33, 0.1)", "conduction_bottom_at": "M", "valence_spin_splitting_meV": 0, "valence_spin_splitting_coefficient_α_eV_Å": 0, "conduction_spin_splitting_meV": 0, "conduction_spin_splitting_coefficient_α_eV_Å": 0}, "ground_state": {"method": "r²SCAN", "program": "dft", "energy_above_hull_meV_per_atom": 14, "magnetic_order": "none"}, "notes_on_the_results": {"notes": ["Without the coupling, neither edge is a threefold level that lies clear of the other bands, so no split-off energy is given.", "The remaining notes are on the crystal's structure and ground state.", "The crystal lies 14 meV per atom above another structure of this formula, one from the Materials Project in space group C2/m."]}, "run_times": {"this_property": ["r²SCAN+SOC single point with band energies (12 atoms, 48 k-points, with a search for the band edges over many further k-points): 10 s on 16 vCPUs (AMD EPYC)."]}}